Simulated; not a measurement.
{"formula": "LaZnPO", "space_group": "P4/nmm", "property": "point defect", "of": {"defect": "Mg on La's site"}, "method": {"name": "r²SCAN supercell at one k-point, searched from several starting structures in PBEsol, corrected for its size, and set against HSE06's band edges", "program": "VASP 6.6.1, with our DFT code for the band edges and the permittivity, and pydefect 0.10.1 for the correction", "known_error": "Twenty-four acceptors' levels were 0.26 eV from measured ones on average, and mostly too deep; formation energies were 0.5 eV off for Schottky and Frenkel pairs, nearly all in halides, and a like calculation of neutral oxygen vacancies was 0.8 eV off."}, "notes": ["Charges from +1 to −1 were calculated, in a supercell of 64 atoms whose images lie 11.4 Å apart. There, at one mean-value k-point, away from Γ, VASP relaxed eight defect structures with PBEsol, and then, with r²SCAN, the best at each charge that the defect held. A relaxation stops, often at its first step in the second functional, once it is predicted to gain under 4 meV more in the first or 8 meV in the second, and that gain is counted. One that runs out of steps may have up to 50 meV left. The size correction (after Kumagai and Oba) uses a static permittivity of 19 to 26 by axis.", "O₂ is taken as no richer than at 1000 K and 1 bar, and all else is at 0 K.", "Only the nearest neighbours are listed, so longer bonds may be left out."], "caution": "Some of these results are doubtful; see the notes after them.", "values": {"host_band_gap_eV": 1.43, "stable_charges": [0, -1], "transition_levels": [{"charges": "0/-1", "above_valence_band_eV": 0.02, "below_conduction_band_eV": 1.42, "kind": "shallow acceptor"}], "formation_energy_with_fermi_level_at_valence_band_top_eV": {"0": 2.11, "-1": 2.12}, "formation_energy_with_fermi_level_in_mid_gap_eV": 1.41, "growth_for_these_energies": {"favours_the_defect": "most", "chemical_potentials_from_elements_at_0_K_eV": {"Mg": -1.72, "La": -3.54}, "in_equilibrium_with": ["solid MgO from the Materials Project", "solid ZnP₂ from the Materials Project", "solid Zn₃P₂ from the Materials Project"]}}, "structure": {"origin_choice": 2, "cell": {"a": 4.028, "c": 8.94}, "sites": [["La", "2c", 0.25, 0.25, 0.3608], ["Zn", "2a", 0.75, 0.25, 0], ["P", "2c", 0.25, 0.25, 0.8388], ["O", "2b", 0.75, 0.25, 0.5]], "relaxed_in": "r²SCAN", "starting_structure": "a calculated one from the Materials Project"}, "ground_state": {"method": "r²SCAN", "program": "our DFT code", "energy_above_hull_meV_per_atom": 0, "magnetic_order": "none"}, "notes_on_the_results": {"notes": ["Aligned by the mean electrostatic potential, HSE06's valence-band top lies 0.29 eV below r²SCAN's, and its conduction-band bottom 0.22 eV above r²SCAN's, whose gap is 0.93 eV with the supercell's settings. Unless it is said below, a deep level stays put while those edges move, so its depth changes by that edge's shift.", "The level (0/−1) is shallow: no deeper state of its hole was found by a search that began in PBEsol, and a hydrogen-like model with a calculated band mass of 0.72 free-electron masses binds it by roughly 0.017 eV.", "At a charge of −1, it has 4 O at 2.02 Å, where La had 4 O at 2.37 Å, and lies 0.9 Å off the site.", "Much of the conduction-band bottom lies on La, whose 4f levels r²SCAN misplaces, so the defect's levels are less sure than usual.", "With the Fermi level at the valence-band top, the formation energy is 5.40 eV at a charge of +1. By these runs that charge is never stable, and in a larger cell the defect may not keep it.", "The remaining notes are on the crystal's structure and ground state.", "At its size, the gap in r²SCAN is typically 20 to 40% too narrow, by our tests, and can be under half the real one."]}, "run_times": {"this_property": ["Our DFT code, r²SCAN single point (8 atoms, 64 k-points): 7 s on 4 vCPUs (AMD EPYC).", "Our DFT code, HSE06 single point with band energies (8 atoms, 147 k-points, bands at 2 k-points): 52 s on 16 vCPUs (AMD EPYC).", "Our DFT code, r²SCAN single point with band energies (8 atoms, 128 k-points, bands at 4 k-points): 7 s on 4 vCPUs (AMD EPYC).", "Our DFT code, r²SCAN DFPT Γ-point phonons, permittivity and Born charges with their ground state (8 atoms, 144 k-points, 486-point k-mesh for the density and further k-points of its own for the field's response): 33 s on 16 vCPUs (AMD EPYC).", "pydefect, finite-size charge corrections, 7 runs: 2 to 3 s each on 4 vCPUs, summing to 17 s.", "Its runs, timed or not, include those on the perfect crystal, and any on an element, but not those behind its hull of competing phases."]}}